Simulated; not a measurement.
{"material": "amorphous La₄₈Hf₄₄Zr₈ oxide", "nominal_atomic_percent": {"Hf": 15.94, "La": 17.39, "O": 63.77, "Zr": 2.9}, "how_its_cells_were_made": "The learned potential PET-MAD-S 1.6 cooled 6 melts of about 101 atoms (starting temperature 4400 to 4500 K) at 97 to 99 K/ps, with its pressure corrected to DFT's, to 45% of their starting temperature, and then to 300 K in a few ps. VASP, in r²SCAN+rVV10 without spin, then relaxed each glass's atoms and volume at 0 K. Springs kept the hot anions from pairing. So fast a quench leaves more disorder than a real glass has, and the composition may really crystallise or unmix.", "cell": "Number 1 of 6. One cell's values scatter about the glass's.", "atoms_in_the_cell": {"Hf": 16, "La": 18, "O": 65, "Zr": 3}, "structure": {"method": "A learned potential's quench, last relaxed in r²SCAN+rVV10 by our DFT code.", "cubic_cell_side_angstrom": 11.364, "positions_angstrom": {"Hf": [[7.18, 4.11, 3.87], [4.22, 3.72, 5.86], [6.51, 10.93, 0.56], [1.71, 4.74, 7.62], [8.13, 1.06, 8.91], [9.25, 2.11, 0.65], [9.25, 5.81, 1.92], [0.94, 7.84, 8.62], [0.99, 0.21, 1.8], [3.59, 0.74, 7.11], [4.15, 5.99, 2.95], [4.57, 6.32, 8.53], [8.35, 6.92, 8.66], [9.3, 9.68, 7.24], [0.98, 10.24, 5.52], [6.23, 7.69, 0.39]], "La": [[8.87, 9.77, 3.26], [5.87, 9.75, 8.54], [2.85, 9.59, 11.02], [11.11, 2.31, 6.62], [6.6, 4.44, 10.8], [3.0, 7.67, 5.79], [10.78, 3.99, 9.83], [0.42, 0.23, 9.2], [0.98, 4.07, 2.06], [4.52, 9.59, 3.23], [4.66, 2.52, 2.27], [9.7, 9.25, 11.08], [3.12, 2.42, 10.06], [0.81, 8.0, 2.41], [7.96, 4.0, 7.31], [6.91, 7.55, 5.52], [10.53, 6.37, 5.43], [6.75, 0.66, 5.45]], "O": [[7.67, 8.06, 10.21], [2.92, 9.87, 4.92], [2.43, 6.79, 3.62], [3.58, 4.11, 3.97], [2.31, 9.98, 1.93], [7.99, 2.57, 10.51], [10.85, 1.78, 1.97], [6.42, 2.26, 3.76], [10.13, 8.01, 8.41], [4.95, 2.92, 11.35], [6.46, 5.66, 8.53], [1.18, 2.81, 8.56], [10.78, 10.96, 6.72], [0.61, 9.36, 9.99], [0.27, 8.59, 4.64], [6.92, 2.01, 7.64], [4.92, 7.26, 4.4], [1.73, 0.44, 11.29], [7.47, 6.11, 0.84], [0.17, 2.92, 4.29], [8.57, 6.2, 6.7], [1.78, 7.47, 0.35], [7.55, 8.5, 7.6], [0.88, 5.89, 9.38], [6.68, 9.84, 4.26], [6.71, 0.1, 10.02], [4.79, 7.63, 1.8], [4.12, 2.57, 7.64], [1.5, 9.22, 7.25], [10.13, 4.34, 0.75], [8.27, 5.93, 3.73], [9.84, 7.64, 1.49], [8.81, 5.17, 9.44], [7.85, 11.03, 7.32], [8.81, 3.26, 5.16], [4.0, 1.69, 5.11], [1.16, 6.6, 6.87], [6.14, 4.45, 5.6], [9.51, 10.74, 9.22], [0.84, 0.26, 3.95], [1.73, 0.77, 6.33], [3.64, 5.43, 6.84], [4.97, 7.83, 7.29], [2.06, 3.47, 6.03], [8.28, 0.43, 1.14], [3.29, 4.76, 9.2], [1.54, 4.0, 11.18], [10.99, 5.77, 3.08], [8.56, 3.29, 2.42], [11.02, 4.53, 7.11], [5.8, 4.68, 2.55], [2.28, 1.92, 2.47], [5.09, 10.93, 6.75], [4.93, 6.42, 10.63], [3.16, 0.11, 8.95], [2.93, 7.57, 9.22], [9.1, 8.74, 5.43], [10.87, 10.21, 1.61], [7.31, 9.24, 1.34], [9.57, 2.32, 8.24], [9.0, 0.45, 4.31], [10.56, 1.6, 10.66], [5.27, 9.43, 10.97], [3.12, 5.18, 1.39], [5.11, 0.13, 1.77]], "Zr": [[9.73, 2.15, 3.69], [2.58, 5.84, 10.89], [2.03, 1.92, 4.5]]}}, "density": {"method": "The volume that VASP's r²SCAN+rVV10 gave after the learned potential's quench.", "known_error": "It was 4% from the measured density (root mean square) in 45 oxide glasses and dense films.", "g_per_cm3": 7.55}, "thermal_conductivity": {"method": "Calculated by the harmonic theory of Allen and Feldman, in r²SCAN+rVV10 without spin, by our plane-wave PAW DFT code. That relaxed the cell's atoms again at its volume, to 0.003 eV/Å, and found its force constants by perturbation theory, at 500 eV and Γ. They were interpolated to 4×4×4 wavevectors, with the long-ranged forces of the Born charges. A mode's diffusivity sums its couplings to the others by the heat flux, and we gave that sum's delta function a Gaussian's standard deviation of 0.92 meV, which is four spacings of the lower half of the modes. The modes have Bose–Einstein statistics, and the structure is frozen at every temperature. Anharmonicity, the long free paths of sound waves, any electrons' heat and a film's interfaces are left out.", "known_error": "It usually reads low, and it failed its check on films. For about 55 bulk oxide glasses at room temperature, it gave a median 0.8 of the measured value, and 0.65 to 1.1 for eight in ten. About a quarter of those were measured as diffusivities, which we multiplied by our own heat capacities. For 19 oxide and nitride films the median was 0.8 too, but that range was 0.5 to 1.6, and it predicted the changes between one laboratory's films no better than assuming none. In–Zn and In–Ga–Zn oxides read 0.45 to 0.75, and no oxide of Hf or Zr could be checked. Other temperatures are nearly unchecked, and the cold values can be much lower still, as Si₃N₄'s was at 100 K.", "cautions": ["Some of these results are doubtful; see the notes after them."], "at_300_k_w_per_m_k": 0.807, "along_x_y_and_z_at_300_k_w_per_m_k": [0.787, 0.772, 0.863], "by_temperature_w_per_m_k": {"100 K": 0.443, "150 K": 0.589, "200 K": 0.691, "250 K": 0.76, "300 K": 0.807, "400 K": 0.864, "500 K": 0.894, "600 K": 0.912}, "notes_on_the_results": {"cautions": ["In this cell, some interpolated modes away from Γ are imaginary, and are left out."]}}, "dielectric_response": {"method": "Perturbation theory in r²SCAN+rVV10 by our DFT code, on a shifted 2×2×2 mesh, with the ions' part from the harmonic modes at Γ. One soft mode can dominate that part in a cell.", "known_error": "These weren't themselves checked against measurements. In 356 oxide cells both constants were a median 2% above those of a method in VASP, whose static constant erred by about 25% against measured oxides. That one was 1.6 to 1.8 times too high for five of nine films with much La or Zr, and only 0.4 to 0.6 of the four highest measured constants, those of Nb₂O₅, SrTa₂O₆, LaLuO₃ and a bismuth borate.", "electronic_dielectric_constant": 4.34, "static_dielectric_constant": 24.6, "mean_born_charges_e": {"Hf": 4.92, "La": 4.21, "O": -2.6, "Zr": 4.84}}, "run_times": ["r²SCAN+rVV10 relaxation, perturbation theory with a field and Allen–Feldman sums in our DFT code (102 atoms): 852 s on 16 vCPUs (AMD EPYC)."]}